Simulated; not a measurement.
{"formula": "YAg2SbSe4", "space_group": "P2/m", "property": "Bader charges", "method": {"name": "r²SCAN, with Bader's analysis of the density", "program": "our DFT code", "known_error": "In our tests on over 100 crystals, our DFT code's and VASP's mean charges of an element differed by 0.01 e in the median, and by about 0.3 e at most, in perchlorates, where our DFT code's match a calculation with all the electrons."}, "notes": ["Sites are numbered by element in the order of the structure's list, and are given only where an element's atoms differ by 0.05 e or more.", "A Bader charge is not an oxidation state: in a salt it's usually smaller, and in an alloy it also counts how the atoms share the space.", "Our own script averages the atoms' charges, and gives any maximum of the density on a bond between two like atoms of a non-metal or metalloid to those atoms.", "The values leave out spin–orbit coupling.", "The remaining notes are on the crystal's structure and ground state.", "r²SCAN puts Cu's and Ag's filled d levels too high, so such a compound's gap is typically 0.6 to 1.1 eV too narrow, and can close."], "values": {"mean_charges_e": {"Ag": 0.42, "Y": 1.96, "Sb": 1.02, "Se": -0.95}, "charges_of_unlike_sites_e": {"Se1": -1.04, "Se2": -0.87}, "mean_basin_volumes_Å3": {"Ag": 19.9, "Y": 15.3, "Sb": 22.1, "Se": 28.8}}, "structure": {"cell": {"a": 6.921, "b": 4.123, "c": 7.187, "beta": 110.49}, "sites": [["Ag", "1a", 0, 0, 0], ["Ag", "1f", 0, 0.5, 0.5], ["Y", "1e", 0.5, 0.5, 0], ["Sb", "1g", 0.5, 0, 0.5], ["Se", "2m", 0.2535, 0, 0.7499], ["Se", "2n", 0.2481, 0.5, 0.2471]], "relaxed_in": "r²SCAN", "starting_structure": "a calculated one from the Alexandria database"}, "ground_state": {"method": "r²SCAN", "program": "our DFT code", "energy_above_hull_meV_per_atom": 39, "magnetic_order": "none"}, "run_times": {"this_property": ["Our DFT code, r²SCAN single point with Bader charges (8 atoms, 210 k-points): 22 s on 4 vCPUs (AMD EPYC)."]}}